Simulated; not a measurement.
{"formula": "AgScCr2O8·2H2O", "space_group": "P-1", "property": "Seebeck coefficient against doping and temperature", "of": {"carriers": "electrons"}, "method": {"name": "Boltzmann equation at a constant relaxation time, on HSE06's bands with spin–orbit coupling, as our own script fitted them to its levels and r²SCAN's", "program": "The DFT code and BoltzTraP2 26.3.1", "known_error": "In our only tests with gaps over 1 eV in r²SCAN, on three oxides and TiCoSb, whose gaps reach 2.2 eV, it fell short of all 14 measured coefficients, typically by a third."}, "notes": ["BoltzTraP2 interpolated the bands from 205 k-points that symmetry leaves distinct, and misses further points near the edges by about 1 meV.", "Each mass is that of one parabolic band with as many electrons and the same conductivity or Seebeck coefficient.", "The values without an axis are for grains of all orientations side by side. In so low a symmetry the axes are the conductivity's principal ones, which are found anew at each doping and temperature.", "While one sign of carrier conducts, the coefficient depends on how the relaxation time changes with energy, and not on its length. The second set of values has scattering in proportion to the density of states, which in doped crystals missed measurements by more, nearly always falling short, and sometimes had the wrong sign.", "Doping only moves the Fermi level in the static crystal's bands, which is crude at 10²¹ per cm³. Phonon drag and polarons are left out, and whether the crystal can be so doped or so heated isn't calculated.", "The remaining notes are on the crystal's structure and ground state.", "The gap in r²SCAN is typically 20 to 30% too narrow, by our tests."], "caution": "Some of these results are doubtful; see the notes after them.", "values": {"net_doping_per_cm3": [1e+18, 1e+19, 1e+20, 1e+21], "seebeck_coefficient_microvolt_per_K": {"300 K": [-720, -522, -324, -136], "600 K": [-786, -588, -390, -193], "900 K": [-822, -624, -425, -228]}, "seebeck_coefficient_with_scattering_by_density_of_states_microvolt_per_K": {"300 K": [-673, -475, -279, -91], "600 K": [-747, -548, -350, -155], "900 K": [-791, -592, -394, -198]}, "seebeck_coefficient_by_axis_microvolt_per_K": {"best conducting": {"300 K": [-714, -516, -318, -127], "600 K": [-775, -577, -378, -181], "900 K": [-810, -612, -413, -215]}, "second": {"300 K": [-720, -522, -324, -138], "600 K": [-795, -597, -399, -211], "900 K": [-846, -647, -449, -254]}, "third": {"300 K": [-754, -556, -360, -179], "600 K": [-820, -621, -422, -217], "900 K": [-834, -636, -437, -236]}}, "conductivity_over_relaxation_time_1e18_per_ohm_m_s": {"300 K": [0.0072, 0.072, 0.72, 6.4], "600 K": [0.0049, 0.049, 0.49, 4.4], "900 K": [0.0035, 0.035, 0.35, 3.2]}, "conductivity_over_relaxation_time_by_axis_1e18_per_ohm_m_s": {"best conducting": {"300 K": [0.015, 0.15, 1.5, 13], "600 K": [0.0094, 0.094, 0.93, 8.2], "900 K": [0.0064, 0.064, 0.63, 5.8]}, "second": {"300 K": [0.0042, 0.042, 0.42, 3.7], "600 K": [0.0029, 0.029, 0.29, 2.7], "900 K": [0.0023, 0.023, 0.23, 2.2]}, "third": {"300 K": [0.0026, 0.026, 0.26, 2.7], "600 K": [0.0024, 0.024, 0.24, 2.3], "900 K": [0.0019, 0.019, 0.19, 1.8]}}, "fermi_level_above_the_conduction_band_bottom_eV": {"300 K": [-0.16, -0.1, -0.04, 0.04], "600 K": [-0.37, -0.26, -0.14, -0.01], "900 K": [-0.61, -0.43, -0.25, -0.07]}, "conductivity_mass_in_electron_masses": {"300 K": [3.9, 3.9, 3.9, 4.4], "600 K": [5.7, 5.7, 5.8, 6.4], "900 K": [8.0, 8.0, 8.0, 8.7]}, "seebeck_mass_in_electron_masses": {"300 K": [5.8, 5.8, 5.7, 5.3], "600 K": [4.8, 4.8, 4.8, 4.5], "900 K": [4.2, 4.2, 4.2, 4.0]}, "highest_power_factor_over_relaxation_time_1e10_W_per_m_K2_s": {"300 K": 13, "600 K": 16, "900 K": 17}, "doping_at_that_power_factor_per_cm3": {"300 K": 6e+20, "600 K": 1e+21, "900 K": 1e+21}, "seebeck_coefficient_at_that_power_factor_microvolt_per_K": {"300 K": -172, "600 K": -193, "900 K": -228}, "gap_of_these_bands_eV": 2.81}, "structure": {"cell": {"a": 5.585, "b": 6.04, "c": 7.32, "alpha": 110.95, "beta": 90.16, "gamma": 117.43}, "sites": [["Ag", "1a", 0, 0, 0], ["Sc", "1b", 0, 0, 0.5], ["Cr", "2i", 0.3647, 0.7627, 0.1825], ["O", "2i", 0.1744, 0.9201, 0.2474], ["O", "2i", 0.2196, 0.4201, 0.5613], ["O", "2i", 0.2153, 0.4786, 0.2118], ["O", "2i", 0.319, 0.0367, 0.6759], ["O", "2i", 0.3883, 0.7025, 0.9539], ["H", "2i", 0.2415, 0.493, 0.459], ["H", "2i", 0.2938, 0.5633, 0.697]], "relaxed_in": "r²SCAN", "starting_structure": "a measured one from the Crystallography Open Database"}, "ground_state": {"method": "r²SCAN", "program": "dft", "energy_above_hull_meV_per_atom": 0, "magnetic_order": "none"}, "notes_on_the_results": {"notes": ["The bands are r²SCAN's, corrected by a fit to HSE06's own levels at 44 k-points. Near the edges the fit misses a point that is left out of it by about 3 meV, on average.", "The bands have a gap of 2.81 eV, against a gap of 1.68 eV in r²SCAN with spin–orbit coupling.", "Within 0.3 eV of their bottom, the conduction bands have minima at the zone-boundary point k = (0, 0.5, 0) (one valley), at the zone-boundary point k = (0.5, −0.5, 0) (one valley, 0.08 eV higher), at the zone-boundary point k = (0, 0, 0.5) (one valley, 0.10 eV higher), at the zone-boundary point k = (0, 0.5, −0.5) (one valley, 0.21 eV higher) and further off at other points. Here k is in the reciprocal axes of the conventional cell. Valleys with a barrier of under 15 meV between them count as one.", "The highest power factor is sought among the dopings of 10¹⁷ to 10²¹ per cm³ that give the coefficient the carriers' own sign, and leave the Fermi level within 0.5 eV of the gap. At 600 and 900 K it is still rising at one of those limits."]}, "run_times": {"this_property": ["r²SCAN+SOC single point with band energies, 5 runs (18 atoms, 48 k-points): from 9 s (bands at 11 k-points) to 29 s (bands at 106 k-points) on 16 vCPUs, summing to 93 s.", "Gaussian-process model of a hybrid's correction to the bands, 3 runs: 2 s each on 4 vCPUs (AMD EPYC), summing to 6 s.", "HSE06+SOC single point with band energies, 2 runs (18 atoms, 3×3×3 k-mesh, light settings): 84 s (bands at 18 k-points) and 1.7 min (bands at 12 k-points) on 16 vCPUs.", "BoltzTraP2, band interpolation and Boltzmann transport (18 atoms, 7 bands, 205 irreducible k-points): 7 s on 4 vCPUs (AMD EPYC).", "BoltzTraP2, band interpolation and search for valleys (18 atoms, 7 bands, 205 irreducible k-points): 3 s on 4 vCPUs (AMD EPYC).", "Together these used 75 vCPU-minutes."]}}